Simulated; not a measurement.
{"formula": "BaCuBiAs", "space_group": "P4/nmm", "property": "orbital make-up of the electronic states", "method": {"name": "r²SCAN+rVV10, with Löwdin's projections of the states", "program": "our DFT code", "known_error": "In our tests on 61 crystals, our DFT code and VASP agreed within 0.05 eV on a centre and 1 point on a share nine times in ten, but another choice of orbitals often changes a share by 10 to 60% of itself, and typically moves a centre by 0.1 eV, or by 0.3 for an early metal's d and 0.7 for a metal's p."}, "notes": ["Our DFT code projects the states on free atoms' orbitals, made orthogonal by Löwdin's method, and our own script averages over energy, so counts and shares are approximate.", "A shell's centre is the mean energy of the middle 80% of its filled states, over all its element's atoms, and its marks are the means around their 10% and 90% points. Its count includes its share of the bonds, so a formally empty shell has one too.", "Energies are from the Fermi level, and states are counted down to −12 eV, or −17 for Ba 5p, Bi 6s, Bi 6p, As 4s and As 4p. A shell may have gaps between its marks, so its centre is a mean and needn't be a level. Weight in a distant band can pull a mark far out, and the centre too.", "Densities of states are of both spins, and are converged to about 5%, except beside narrow peaks and in dips. Those at the Fermi level are averaged over about 0.1 eV, so beside a steep edge they take in its tail.", "The rest of the states lies in shells that aren't named, such as most elements' outer s, or in no orbital, as between the atoms. Most metals' empty p shells aren't projected on, so their neighbours' counts and shares take in part of that weight.", "The empty d shell of Ba is projected on for the shares, and not for the counts.", "The d shell of Ba is wide enough to take in part of the neighbours' states, so its weight at the Fermi level can be too high.", "These states are calculated without spin–orbit coupling, which would split Ba 5p and Bi 6p."], "structure": {"origin_choice": 2, "cell": {"a": 4.378, "c": 11.36}, "sites": [["Ba", "2c", 0.25, 0.25, 0.2276], ["Cu", "2a", 0.75, 0.25, 0], ["Bi", "2b", 0.75, 0.25, 0.5], ["As", "2c", 0.25, 0.25, 0.8935]], "relaxed_in": "r²SCAN+rVV10", "starting_structure": "a calculated one from the Alexandria database"}, "values": {"filled_shells": {"Ba 5p": {"electrons_per_atom": 6.0, "centre_eV": -13.44, "lower_mark_eV": -13.7, "upper_mark_eV": -12.6}, "Cu 3d": {"electrons_per_atom": 9.7, "centre_eV": -2.91, "lower_mark_eV": -3.8, "upper_mark_eV": -1.7}, "Bi 6s": {"electrons_per_atom": 1.8, "centre_eV": -10.62, "lower_mark_eV": -12.6, "upper_mark_eV": -6.5}, "Bi 6p": {"electrons_per_atom": 3.6, "centre_eV": -2.19, "lower_mark_eV": null, "upper_mark_eV": -0.5}, "As 4s": {"electrons_per_atom": 1.8, "centre_eV": -10.74, "lower_mark_eV": -12.0, "upper_mark_eV": -7.2}, "As 4p": {"electrons_per_atom": 4.5, "centre_eV": -2.64, "lower_mark_eV": -4.8, "upper_mark_eV": -0.5}}, "states_at_the_fermi_level_per_eV_per_atom": 0.51, "mean_states_per_eV_per_atom_in_ranges_from_the_fermi_level": {"−1.5 to 0 eV": 0.64, "−0.3 to 0 eV": 0.51, "0 to 0.3 eV": 0.45, "0 to 1.5 eV": 0.24}, "shares_at_the_fermi_level_percent": {"As 4p": 35, "Bi 6p": 27, "Ba 5d": 18, "Cu 3d": 13, "Bi 6s": 2, "As 4s": 1, "the rest": 4}, "states_at_the_fermi_level_per_eV_per_atom_of_its_element": {"Ba 5d": 0.36, "Cu 3d": 0.27, "Bi 6s": 0.04, "Bi 6p": 0.55, "As 4s": 0.016, "As 4p": 0.71}}, "ground_state": {"method": "r²SCAN+rVV10", "program": "our DFT code", "energy_above_hull_meV_per_atom": 38, "magnetic_order": "none"}, "notes_on_the_results": {"notes": ["Part of Bi 6p lies far down, among the s bands, which pull its lower mark down to −6.7 eV, so that isn't given as a value.", "Within 1.5 eV of the Fermi level the density of states, per eV and atom and averaged over about 0.1 eV, is highest (0.90) at −0.80 eV. Within 1.5 eV of the Fermi level it is lowest (0.12) at +0.80 eV."]}, "run_times": {"this_property": ["Our DFT code, r²SCAN+rVV10 single point with density of states, 2 runs (8 atoms, 192 k-points, 1,350-point k-mesh for the density of states): 17 to 22 s each on 16 vCPUs (AMD EPYC).", "Of these, the runs added for the analysis of the shells (methods run: r²SCAN+rVV10) used 4.5 vCPU-minutes.", "Of these, the runs added for the analysis of the Fermi level (methods run: r²SCAN+rVV10) used 5.9 vCPU-minutes.", "A calculation may also rest on runs that weren't added for it."]}}